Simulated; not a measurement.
{"formula": "NaLiBeF4", "space_group": "Pnma", "property": "lattice thermal conductivity", "of": {"temperature_K": 300}, "method": {"name": "the phonons' Boltzmann equation with three-phonon, four-phonon and isotope scattering, and wave-like tunnelling between branches, on forces from r²SCAN", "program": "The DFT code, phono3py 4.13 and FourPhonon 1.3, with our own scripts for the force constants", "known_error": "In our tests near 300 K, some in PBEsol, crystals that were too anharmonic for this method or had imaginary modes came out at 0.3 to 4 times the measured value."}, "notes": ["The crystal is taken as perfectly ordered, and any mixing of its elements on one kind of site, as in a solid solution, would usually lower the conductivity, and greatly if their masses differ widely.", "An element's sites are numbered in the order in which the structure lists them.", "Wavevectors q are in the reciprocal axes of the conventional cell.", "The remaining notes are on the crystal's structure and ground state.", "The gap of a halide in r²SCAN is typically 25 to 35% too narrow, by our tests."], "caution": "Some of these results are doubtful; see the notes after them.", "structure": {"cell": {"a": 10.69, "b": 6.13, "c": 4.594}, "sites": [["Na", "4c", 0.2265, 0.25, 0.4682], ["Li", "4a", 0, 0, 0], ["Be", "4c", 0.4216, 0.25, 0.9], ["F", "4c", 0.0535, 0.25, 0.7496], ["F", "4c", 0.4241, 0.25, 0.2329], ["F", "8d", 0.1443, 0.5464, 0.2681]], "relaxed_in": "r²SCAN", "starting_structure": "a calculated one from the Materials Project"}, "values": {"conductivity_W_per_m_K": null}, "ground_state": {"method": "r²SCAN", "program": "dft", "energy_above_hull_meV_per_atom": 0, "magnetic_order": "none"}, "notes_on_the_results": {"notes": ["The conductivity isn't settled, since the calculation gives its phonons a mean width of 13.8% of their frequencies, which is too wide for the method, whose limit is 8%. That width may be the method's error, since the crystal has stiff bonds, with phonons up to 976 cm⁻¹, and where such bonds swing, as in a molecular ion, this method can overstate four-phonon scattering. Without four-phonon scattering, whose calculated rates are unsure once they are so high, the mean width would be 7.8%. The fitted force constants give no imaginary phonon.", "The solution itself came to 1.38 W/(m K), as a mean over directions. That and the figures below may be far off, and count as no values. In our tests, crystals that were too anharmonic mostly came out at 0.4 to 0.9 times their measured conductivities, but CuI at 4 times. The force constants were fitted to the forces in 50 randomly displaced supercells, with Born charges found by perturbation theory with r²SCAN.", "By direction, the solution came to 1.08 W/(m K) along a, 1.50 along b and 1.57 along c.", "The heat capacity is 2.98 MJ/(m³ K). In displacements as large as classical thermal motion's, the cubic forces are 20% of the harmonic ones. The strongest bonds set that figure, which says little of a loosely held atom. Over all the modes, most of which carry little heat, the phonons' widths are on average 13.8% of their frequencies, and would be 7.8% without four-phonon scattering. Four-phonon collisions make 22% of the scattering of those that carry the heat.", "Half of the heat is carried by phonons below 61 cm⁻¹, and nine tenths below 428, in a spectrum that reaches 976 and whose widest gap runs from 582 to 761. Half is carried by free paths of over 4.6 nm, in modes that hold 0.79% of the heat capacity. Half is carried by phonons that are faster than 2.9 km/s, and half by those that live longer than 1.5 ps. These medians follow whichever modes still carry the heat, so more scattering can raise them.", "By frequency, in steps of 100 cm⁻¹ from zero, the shares of the heat are 74, 10, 3, 2, 1, 0, 0, 1 and 5%, with 2% above 900. By branch, counted from the lowest at each wavevector, the first 6 carry 25, 29, 12, 4, 6 and 2%, and the other 78 together 23%.", "These are the 8 modes with the largest shares of the heat on this mesh of 189 wavevectors, each with its number of equivalent wavevectors, its frequency, speed and lifetime, and their joint share: branch 2 at q = (0, 1/7, 1/9), ×4, 37 cm⁻¹, 3.3 km/s, 10 ps, 6.0%; branch 1 at q = (0, 1/7, 0), ×2, 23 cm⁻¹, 3.0 km/s, 17 ps, 4.3%; branch 2 at q = (1/3, 1/7, 1/9), ×8, 50 cm⁻¹, 3.1 km/s, 3.7 ps, 3.8%; branch 2 at q = (1/3, 0, 1/9), ×4, 42 cm⁻¹, 3.1 km/s, 4.5 ps, 2.7%; branch 3 at q = (0, 1/7, 0), ×2, 43 cm⁻¹, 5.4 km/s, 3.2 ps, 2.6%; branch 2 at q = (0, 0, 1/9), ×2, 27 cm⁻¹, 3.3 km/s, 7.7 ps, 2.5%; branch 3 at q = (0, 0, 1/9), ×2, 50 cm⁻¹, 6.1 km/s, 2.1 ps, 2.3%; branch 1 at q = (1/3, 0, 0), ×2, 30 cm⁻¹, 2.7 km/s, 6.9 ps, 2.3%. The modes nearest Γ also stand for the longer waves that the mesh misses, so their shares, and those of the lowest frequencies, depend on the mesh. The four-phonon rates are sampled at random, so the lifetime and share of a mode that is scattered mostly that way can be far off.", "It would be 22% higher without four-phonon scattering, the same with one isotope of each element, and the same by relaxation times, which treat every collision as resisting the flow. Tunnelling between modes gives 43% of it, or 0.60 W/(m K), which is left out of the shares of the heat above. Our own correction for the longest sound waves, which phono3py's mesh samples poorly, gives 9% of the conductivity. In grains of 100 nm, whose walls scatter every phonon, it is 1.31 W/(m K), or 95% as much. That includes 0.60 W/(m K) of tunnelling, which was calculated again with the walls' scattering added to the modes' widths. Of the heat in those grains, tunnelling aside, half is carried below 65 cm⁻¹ and nine tenths below 573, and the lowest three branches carry 62%. With tunnelling, the conductivity within such a grain is 1.03 W/(m K) along a, 1.40 along b and 1.49 along c. Tunnelling isn't calculated again for the mean values without four-phonon scattering and with one isotope of each element, but is held at 0.60 W/(m K).", "By the fitted force constants, the lowest optical mode at Γ is 66 cm⁻¹, moving the atoms mostly along b, with 79% of its kinetic energy on F (30% on F2 and 27% on F3); and the lowest mode of the waves that double the cell, at q = (1/2, 0, 0), is 43 cm⁻¹, moving the atoms mostly along b, with 70% of its kinetic energy on F (32% on F3 and 20% on F2) and 16% on Na. A mode can be low because its atoms are heavy, so these shares needn't show which atom is held most loosely.", "At 300 K its phonons are strongly damped. Heat then also shifts their frequencies, which is left out, and can change the value by a third or more. The widths and the four-phonon share may be too high, and the conductivity too low, since the crystal has stiff bonds, with phonons up to 976 cm⁻¹, and where such bonds swing, as in a molecular ion, this method can overstate four-phonon scattering.", "A separate calculation of its harmonic spectrum, by frozen waves, found no imaginary mode at its own wavevectors."]}, "run_times": {"this_property": ["Drawing of randomly displaced supercells: 4 s on 4 vCPUs (Intel Xeon).", "r²SCAN single point, 54 runs: from 4 s (112 atoms, 2 k-points) to 34 s (140 atoms, 6 k-points) on 16 vCPUs, summing to 14 min.", "r²SCAN DFPT permittivity and Born charges with their ground state (28 atoms, 36 k-points, further k-points of its own for the field's response): 17 s on 16 vCPUs (Intel Xeon).", "phono3py and FourPhonon, phonon Boltzmann transport with three-phonon scattering and randomly sampled four-phonon processes, after a fit of force constants to given forces (28 atoms, 189 three-phonon q-points): 7.4 min on 16 vCPUs (Intel Xeon).", "Together these used 5.7 vCPU-hours."]}}